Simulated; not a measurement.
{"fragment": "SiClCH3", "formula": "SiCH3Cl", "face": "MnP-type RhSi(011)", "about": "Part of a network of reactions for the thermal atomic layer deposition of RhSi on itself. The slab was cut from the crystal at rev-vdW-DF2's lattice (a = 5.570, b = 3.107, c = 6.393 Å), and is 7.0 Å thick, with its lowest 50% of atoms held and Si outermost. In rev-vdW-DF2 it had the lowest surface energy of 38 endings of 9 low-index faces that aren't polar, each in its smallest cell, at chemical potentials midway between those of the film's equilibria with its two neighbouring solids. In rev-vdW-DF2's tests of this slab with Cl, CO and an adatom, a finer k-mesh than the energies' moved an energy of adsorption by up to 0.02 eV (1.2%), and more held layers by 0.05 eV (3.8%), where the percentages are of those energies' mean size. The film is taken to be this form of the crystal, though it may grow in another, or be amorphous.", "method": "Plane-wave PAW DFT. rev-vdW-DF2 made the structures and vibrations, from starts that learned potentials proposed, and r²SCAN+rVV10, optB88-vdW and RPBE are single points on those structures. optB88-vdW is close kin to rev-vdW-DF2, so their agreement shows little, and RPBE has no dispersion, so it binds large fragments too weakly. A star marks what is adsorbed. Each fragment is alone in its cell on a clean face, where a film that grows is crowded and rough. Energies are electronic, with no zero-point energy unless they say so. The slab is Rh48Si48, with its lowest 48 atoms held, in a cell of 1.58 nm² by 25 Å, with a dipole correction. Its k-mesh is 2×2 shifted for structures and 2×2 shifted for energies, which are extrapolated from a Gaussian smearing of 0.2 eV. Each energy had a search for lower electronic states. rev-vdW-DF2's also tested for a magnet, and the other methods have spin only where it found one. Free molecules and solids were relaxed in rev-vdW-DF2 too, in cells and meshes of their own, and each method has one cutoff for them and the slab. Atoms count as bonded within 1.22 times the sum of their covalent radii plus 0.1 Å, and hollows of different stacking aren't told apart. Wavenumbers are with the slab held still, so by the reduced mass the stretch of a bond to one of its atoms is too low, by up to about half where that atom is much the lighter.", "search": "The learned potential PET-MAD relaxed 112 starts, which were made by docking it at random sites. It then tried 64 changes to the lowest. Another learned potential relaxed 144 more starts. DFT relaxed 5 of the proposed structures.", "known_errors": ["Against 9 binding energies of H, O and small molecules on Ru, Rh and Ir, derived from measurements, the mean absolute error was 0.33 eV (29% of the mean size) in rev-vdW-DF2, 0.49 (43%) in r²SCAN+rVV10, 0.33 (29%) in optB88-vdW and 0.29 (25%) in RPBE. In rev-vdW-DF2, all of them were too strong. RPBE's error is mostly that of NH₃ and two alkanes, which it binds too weakly or not at all. In rev-vdW-DF2, 7 differences between them of over 0.2 eV (0.61 on average) were 25% off, and 100% had the right sign. So rev-vdW-DF2 missed our pass mark (0.2 eV and 25%, with differences under 50% off and 85% right in sign). Trends between faces are barely tested. No measured case had a halogen, a precursor or a large ligand, or was on Mo or a compound.", "A random 75 early fragments were searched again, about three times as hard and from another seed. In rev-vdW-DF2 that found a state over 0.1 eV lower (3% of a mean formation energy) in 6 of them, by at most 0.8 eV. The larger ones among them had had about 50 to 65 starts on PET-MAD, where later ones have 112."], "first_starts_that_became_something_else_on_PET-MAD": {"SiCH3* + Cl*": 1}, "formation_energy_eV": {"reaction": "CH4(g) + SiH4(g) + HCl(g) → SiClCH3* + 3 H2(g)", "rev-vdW-DF2": -1.88, "r²SCAN+rVV10": -1.95, "optB88-vdW": -1.85, "RPBE": -0.92, "range": "1.03 eV, 62% of their mean size (0.10 eV without RPBE)", "signs": "agree"}, "in_rev-vdW-DF2": {"bonded": "Si to 2 Rh", "bonds_to_the_slab_Å": {"Si5–Rh(s)": [2.34, 2.37]}, "own_bonds_Å": {"C1–H2": 1.1, "C1–H3": 1.1, "C1–H4": 1.1, "C1–Si5": 1.88, "Si5–Cl6": 2.12}, "bader_charge_e": 0.45, "bader_charges_e": {"C1": -0.73, "H2": 0.03, "H3": 0.03, "H4": 0.03, "Si5": 1.83, "Cl6": -0.74}, "work_function_eV": {"clean": 4.84, "with_it": 4.73}, "d_band_centre_of_the_bonded_atoms_when_clean_eV": -2.06, "largest_move_of_a_slab_atom_Å": 0.17, "wavenumbers_cm-1": "42 55 104 133 181 195 239 283 456 687 725 778 1218 1386 1388 2924 3010 3011", "poses_and_their_eV_above_it_on_the_structures_mesh": [["Si to 2 Rh", 0.0], ["Si to 2 Rh", 0.02], ["Si to 1 Rh and 1 Si; Cl to 1 Si", 0.44]], "structure_Å": "C1 0.00 0.00 2.62; H2 0.69 0.70 2.11; H3 0.56 -0.61 3.34; H4 -0.76 0.58 3.16; Si5 -0.85 -1.10 1.35; Cl6 -2.12 -2.28 2.58; Rh(s) -1.77 -0.29 -0.64; Rh(s) 0.23 -2.24 -0.42"}, "doubts": ["Some of these results are doubtful; see the notes after them."], "notes_on_the_results": {"doubts": ["In DFT 1 of its 5 starts didn't stay whole, and the lowest of those became SiCH3* + Cl*, so this minimum may be a high and short-lived one, whose energy is no guide to how strongly the face binds it."]}, "run_times": ["a search for a fragment's poses with the learned potential PET-MAD (102 atoms): 357 s on 16 vCPUs (AMD EPYC).", "relaxations with a learned potential, and not DFT (102 atoms): 61 s on one shared H100.", "rev-vdW-DF2 relaxation of a slab, 6 runs (96 to 102 atoms): 34 to 454 s each on 16 vCPUs (AMD EPYC).", "rev-vdW-DF2 single point on a slab, with a search for lower electronic states, 3 runs (96 to 102 atoms): 30 to 221 s each on 16 vCPUs (AMD EPYC).", "r²SCAN+rVV10 single point on a slab, with a search for lower electronic states, 2 runs (96 to 102 atoms): 138 to 224 s each on 16 vCPUs (AMD EPYC).", "optB88-vdW single point on a slab, with a search for lower electronic states, 2 runs (96 to 102 atoms): 26 to 54 s each on 16 vCPUs (AMD EPYC).", "RPBE single point on a slab, with a search for lower electronic states, 2 runs (96 to 102 atoms): 19 to 35 s each on 16 vCPUs (AMD EPYC).", "rev-vdW-DF2 force constants of an adsorbate by finite differences in the DFT code (102 atoms): 623 s on 16 vCPUs (AMD EPYC)."]}